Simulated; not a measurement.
{"formula": "Ba2Pt8As", "space_group": "Amm2", "property": "Bader charges", "method": {"name": "r²SCAN, with Bader's analysis of the density", "program": "our DFT code", "known_error": "In our tests on over 100 crystals, our DFT code's and VASP's mean charges of an element differed by 0.01 e in the median, and by about 0.3 e at most, in perchlorates, where our DFT code's match a calculation with all the electrons."}, "notes": ["Sites are numbered by element in the order of the structure's list, and are given only where an element's atoms differ by 0.05 e or more.", "A Bader charge is not an oxidation state: in a salt it's usually smaller, and in an alloy it also counts how the atoms share the space.", "Our own script averages the atoms' charges, and gives any maximum of the density on a bond between two like atoms of a non-metal or metalloid to those atoms.", "Electrons between the atoms, as in an electride, count as an atom's unless the density has a maximum there.", "The values leave out spin–orbit coupling."], "values": {"mean_charges_e": {"Ba": 1.35, "Pt": -0.37, "As": 0.24}, "charges_of_unlike_sites_e": {"Pt1": -0.36, "Pt2": -0.62, "Pt3": -0.32, "Pt4": -0.34, "Pt5": -0.31}, "mean_basin_volumes_Å3": {"Ba": 22.2, "Pt": 19.8, "As": 15.5}}, "structure": {"cell": {"a": 4.268, "b": 18.279, "c": 5.591}, "sites": [["Ba", "4d", 0, 0.1224, 0], ["Pt", "2a", 0, 0, 0.4962], ["Pt", "2b", 0.5, 0, 0.151], ["Pt", "4d", 0, 0.2023, 0.4999], ["Pt", "4e", 0.5, 0.1135, 0.4978], ["Pt", "4e", 0.5, 0.2492, 0.2475], ["As", "2b", 0.5, 0, 0.7229]], "relaxed_in": "r²SCAN", "starting_structure": "a calculated one, made by putting other elements into a structure from the Materials Project or the Crystallography Open Database and relaxing it with the learned potential PET-OMat"}, "ground_state": {"method": "r²SCAN", "program": "our DFT code", "energy_above_hull_meV_per_atom": 0, "magnetic_order": "none"}, "run_times": {"this_property": ["Our DFT code, r²SCAN single point with Bader charges (11 atoms, 432 k-points): 84 s on 4 vCPUs (AMD EPYC)."]}}